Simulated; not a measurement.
{"formula": "Y3Au", "space_group": "Cmcm", "property": "plasma frequency and Fermi velocity", "method": {"name": "r²SCAN", "program": "The DFT code and BoltzTraP2 26.3.1", "known_error": "In our tests on 28 metals, its plasma frequencies missed the measured ones by 13% in the median and were mostly too high, most of all in the magnets Fe and FeSn, at 1.7 and 2.6 times the measured."}, "notes": ["BoltzTraP2 interpolated the bands from 420 irreducible k-points. The sums over the Fermi surface are at 300 K, without spin–orbit coupling. The plasma frequency is Drude's, unscreened. All electrons are taken to have one mean free path λ, which isn't calculated. Correlations that make electrons heavier are left out.", "These are the figures of the magnetic order that is given, and can change much with that order.", "The remaining notes are on the crystal's structure and ground state.", "r²SCAN can give a metal moments that are too large, or that the real one lacks, and can choose the wrong order."], "values": {"plasma_frequency_eV": 2.21, "rms_fermi_velocity_1e5_m_per_s": 2.51, "resistivity_times_mean_free_path_1e-16_ohm_m2": 29.0, "lowest_plasma_frequency_eV": 1.51, "highest_plasma_frequency_eV": 3.02, "resistivity_times_mean_free_path_along_best_axis_1e-16_ohm_m2": 17.0, "resistivity_times_mean_free_path_along_worst_axis_1e-16_ohm_m2": 54.5, "spin_polarisation_of_current_percent": -11}, "structure": {"cell": {"a": 3.763, "b": 12.571, "c": 9.78}, "sites": [["Y", "4c", 0, 0.0697, 0.25], ["Y", "8f", 0, 0.3625, 0.0605], ["Au", "4c", 0, 0.7551, 0.25]], "relaxed_in": "r²SCAN", "starting_structure": "a calculated one from the Alexandria database"}, "ground_state": {"method": "r²SCAN", "program": "dft", "energy_above_hull_meV_per_atom": 44, "magnetic_order": "ferromagnetic"}, "notes_on_the_results": {"notes": ["The plasma frequency is 3.02 eV along a, 1.81 along c and 1.51 along b, with a root mean square of 2.21.", "The resistivity times λ is 17.0 × 10⁻¹⁶ Ω m² along a, 38.0 along c and 54.5 along b, with a harmonic mean of 29.0.", "The mean plasma frequency is 1.47 eV for the majority spin and 1.65 eV for the minority spin, which add in squares. In these sums the two spins have 0.45 and 0.41 states per eV and atom, with root-mean-square velocities of 2.31 and 2.72 × 10⁵ m/s. With one relaxation time, the current's spin polarisation is 11%, in favour of the minority spin.", "The remaining notes are on the crystal's structure and ground state.", "Another structure of this formula, one from Alexandria in space group Pnma, lies 20 meV per atom below the crystal."]}, "run_times": {"this_property": ["r²SCAN single point with band energies, 5 runs (8 atoms, 432 k-points, spin-polarised): from 17 s (bands at 168 k-points) to 83 s (bands at 320 k-points) on 16 vCPUs, summing to 3.5 min.", "BoltzTraP2, band interpolation and Boltzmann transport, 3 runs (8 atoms, 16 bands): from 4 s (71 irreducible k-points) to 5 s (420 irreducible k-points) on 4 vCPUs (AMD EPYC), summing to 13 s.", "Together these used 57 vCPU-minutes."]}}